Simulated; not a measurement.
{"material": "amorphous Ho₀.₈Zr₀.₂O₁.₃₇N₀.₁₅ on GaN", "family": "amorphous insulators on GaN and silicon carbide", "design": {"channel": "GaN", "host": "Ho", "guest": "Zr", "share": 0.2, "nitrogen": 0.1}, "what": "one cell of amorphous Ho₀.₈Zr₀.₂O₁.₃₇N₀.₁₅", "formula": "Ho32Zr8N6O55", "method": "Quenched from the melt with the learned potential PET-MAD, which also gave the vibrations, and relaxed with its cell in r²SCAN (our DFT code). The gap with vibrations is from one snapshot, so its difference from the gap at rest is noisy. A gap is at Γ. It passes over one filled level for every 20 anions, and up to as many empty ones that are spread over fewer than ten atoms. The optical permittivity is from r²SCAN in VASP.", "check_against_measurements": {"summary": "Barriers for holes were compared with 18 photoemission values from three groups, mostly of simple oxides on GaN. A change of insulator within one group's values was 0.63 eV off, against 1.03 eV for predicting no change, but among the metal oxides alone it was hardly better than predicting no change. Barriers for electrons failed the same check (1.6 eV off, no better than no change), and oxynitrides, the interface's own dipole and the other properties are unchecked.", "properties": {"barrier for holes": {"bar": "missed, with an error in a change of 0.63 eV, where 0.5 was allowed and predicting no change gives 1.03", "least_change_taken_as_resolved": "0.65 eV"}}, "failed": {"barrier for electrons": "an error in a change of 1.63 eV, against a bar of 0.50 and 1.60 for predicting no change"}}, "caveats": ["The learned potential treated Ho as Y. DFT has Ho with its 4f shell in the core, so the edges leave out any 4f levels.", "The hybrid's gaps of these glasses can miss those of real films by about 2 eV either way. Silica's is 9.9 eV against a measured 8.9 (Afanas'ev and Stesmans, 2000), and MgO's barriers on GaN are 2.3 eV for holes and 0.1 for electrons, against a measured 1.2 and 2.8 (Supardan and colleagues, 2019)."], "caution": "Some of these results are doubtful; see the notes after them.", "quench_ps": 13.8, "partly_crystallised": false, "density_g_cm3": 7.869, "optical_permittivity_zz": 4.075, "gap_ev": {"r2scan": 3.364, "hse06": 4.191, "dielectric_dependent_pbe0": 4.889, "dielectric_dependent_pbe0_with_vibrations": 4.659}, "cations": {"Ho": {"anions_around": 6.281, "median_bond_angstrom": 2.277}, "Zr": {"anions_around": 5.75, "median_bond_angstrom": 2.113}}, "largest_force_left_ev_angstrom": 0.053, "structure_from_learned_potential": {"lattice_angstrom": [[11.501, 0.0, 0.0], [0.0, 11.501, 0.0], [0.0, 0.0, 11.501]], "sites_fractional": [["O", 0.7674, 0.4089, 0.7142], ["O", 0.2197, 0.34, 0.9122], ["O", 0.9823, 0.4089, 0.0877], ["O", 0.475, 0.2339, 0.161], ["Ho", 0.4165, 0.5588, 0.6375], ["O", 0.4724, 0.9933, 0.1319], ["O", 0.3146, 0.8998, 0.5898], ["O", 0.4868, 0.9796, 0.7582], ["N", 0.031, 0.1864, 0.3702], ["Ho", 0.555, 0.1324, 0.0152], ["Ho", 0.6452, 0.4385, 0.8705], ["O", 0.6194, 0.7369, 0.3868], ["O", 0.6954, 0.0439, 0.9136], ["Ho", 0.3877, 0.2762, 0.7539], ["O", 0.1703, 0.8239, 0.7763], ["O", 0.5443, 0.1932, 0.6684], ["Ho", 0.8421, 0.279, 0.0739], ["O", 0.6774, 0.8107, 0.1091], ["Zr", 0.1121, 0.0508, 0.2796], ["O", 0.7829, 0.3163, 0.2467], ["Ho", 0.1165, 0.3405, 0.2259], ["Zr", 0.8902, 0.0679, 0.8942], ["Zr", 0.9401, 0.0827, 0.4916], ["Ho", 0.0964, 0.8611, 0.9425], ["O", 0.6833, 0.6144, 0.9217], ["Ho", 0.3945, 0.8144, 0.7668], ["Ho", 0.1666, 0.2558, 0.5338], ["Zr", 0.3978, 0.3482, 0.4242], ["O", 0.5133, 0.4234, 0.7374], ["O", 0.0121, 0.3861, 0.547], ["Zr", 0.9606, 0.8165, 0.3963], ["N", 0.8474, 0.7137, 0.4894], ["O", 0.3214, 0.6348, 0.4654], ["Ho", 0.2526, 0.8211, 0.4239], ["Ho", 0.5737, 0.881, 0.2578], ["O", 0.0661, 0.6297, 0.5791], ["Ho", 0.8913, 0.3448, 0.397], ["Ho", 0.8305, 0.9242, 0.1421], ["Ho", 0.9196, 0.2887, 0.7061], ["Zr", 0.0635, 0.4166, 0.9308], ["O", 0.2742, 0.1385, 0.6742], ["Ho", 0.6464, 0.3499, 0.5743], ["N", 0.1975, 0.17, 0.1601], ["O", 0.9935, 0.9379, 0.2374], ["Ho", 0.786, 0.7628, 0.8655], ["Ho", 0.6861, 0.8118, 0.5546], ["Ho", 0.2039, 0.1406, 0.9619], ["Ho", 0.2893, 0.6079, 0.9751], ["O", 0.0896, 0.5934, 0.9463], ["O", 0.5138, 0.4701, 0.491], ["O", 0.7252, 0.8767, 0.7326], ["O", 0.8811, 0.0961, 0.0661], ["O", 0.7707, 0.4738, 0.4695], ["O", 0.4524, 0.5033, 0.0059], ["O", 0.7063, 0.0262, 0.2562], ["O", 0.1803, 0.7478, 0.0812], ["N", 0.0819, 0.9441, 0.4718], ["O", 0.2101, 0.476, 0.1195], ["O", 0.9104, 0.6804, 0.7643], ["O", 0.4995, 0.0084, 0.3846], ["Ho", 0.3593, 0.3564, 0.0715], ["Ho", 0.0546, 0.6235, 0.1686], ["O", 0.8972, 0.7281, 0.2359], ["O", 0.2997, 0.6187, 0.7812], ["Ho", 0.1527, 0.9859, 0.6672], ["O", 0.314, 0.3791, 0.5929], ["O", 0.9026, 0.8867, 0.9587], ["Zr", 0.6734, 0.1003, 0.4125], ["Zr", 0.6523, 0.0389, 0.7389], ["O", 0.5624, 0.2514, 0.401], ["O", 0.9551, 0.254, 0.8992], ["O", 0.0618, 0.036, 0.8554], ["O", 0.1123, 0.713, 0.3436], ["O", 0.6242, 0.5576, 0.2176], ["O", 0.3957, 0.2015, 0.9338], ["O", 0.3306, 0.1784, 0.4399], ["O", 0.4279, 0.7497, 0.2312], ["O", 0.0157, 0.4521, 0.7696], ["O", 0.8205, 0.1211, 0.7406], ["Ho", 0.5675, 0.6609, 0.0599], ["Ho", 0.1038, 0.6415, 0.7548], ["O", 0.01, 0.4892, 0.3095], ["O", 0.2216, 0.3746, 0.3811], ["O", 0.63, 0.0011, 0.5579], ["N", 0.7964, 0.2029, 0.5005], ["Ho", 0.8888, 0.5605, 0.6116], ["O", 0.2474, 0.9644, 0.9762], ["Ho", 0.7698, 0.6199, 0.3359], ["Ho", 0.3326, 0.8638, 0.1075], ["Ho", 0.1439, 0.5423, 0.4426], ["Ho", 0.6074, 0.364, 0.2107], ["N", 0.6613, 0.3097, 0.0166], ["O", 0.4232, 0.4316, 0.2721], ["O", 0.0352, 0.1435, 0.6276], ["O", 0.4159, 0.754, 0.9654], ["Ho", 0.3871, 0.1069, 0.2645], ["O", 0.8299, 0.9509, 0.4432], ["O", 0.5175, 0.7211, 0.6549], ["Ho", 0.4755, 0.608, 0.3455], ["Ho", 0.4306, 0.0523, 0.569], ["O", 0.2641, 0.9512, 0.2815]]}, "structure_after_r2scan": {"lattice_angstrom": [[11.451, 0.038, 0.322], [0.038, 11.282, 0.283], [0.322, 0.283, 11.403]], "sites_fractional": [["O", 0.7701, 0.4181, 0.7142], ["O", 0.2342, 0.3081, 0.9061], ["O", 0.992, 0.3994, 0.107], ["O", 0.4825, 0.2289, 0.1699], ["Ho", 0.4091, 0.5568, 0.6418], ["O", 0.4735, 0.9956, 0.1339], ["O", 0.3074, 0.8963, 0.6074], ["O", 0.5006, 0.9622, 0.7304], ["N", 0.0471, 0.1898, 0.3677], ["Ho", 0.5935, 0.1307, 0.0306], ["Ho", 0.6291, 0.4475, 0.8824], ["O", 0.5976, 0.7351, 0.3977], ["O", 0.6792, 0.0036, 0.8937], ["Ho", 0.3901, 0.266, 0.7574], ["O", 0.1581, 0.8139, 0.7935], ["O", 0.5447, 0.1928, 0.6532], ["Ho", 0.8495, 0.273, 0.0882], ["O", 0.6892, 0.7941, 0.152], ["Zr", 0.0955, 0.0513, 0.2436], ["O", 0.7755, 0.2765, 0.2714], ["Ho", 0.1362, 0.3421, 0.2363], ["Zr", 0.8672, 0.0576, 0.9028], ["Zr", 0.9593, 0.0767, 0.4868], ["Ho", 0.0827, 0.8579, 0.9598], ["O", 0.6742, 0.629, 0.9164], ["Ho", 0.3826, 0.8155, 0.7717], ["Ho", 0.1733, 0.2539, 0.5422], ["Zr", 0.4028, 0.3493, 0.4307], ["O", 0.5158, 0.4215, 0.7329], ["O", 0.0092, 0.3938, 0.5542], ["Zr", 0.9807, 0.7948, 0.4247], ["N", 0.8228, 0.7309, 0.4918], ["O", 0.3178, 0.6414, 0.4761], ["Ho", 0.2615, 0.8352, 0.4358], ["Ho", 0.56, 0.8837, 0.2699], ["O", 0.0441, 0.6513, 0.57], ["Ho", 0.8979, 0.3515, 0.4024], ["Ho", 0.8373, 0.9165, 0.1655], ["Ho", 0.9278, 0.2992, 0.7224], ["Zr", 0.0849, 0.4134, 0.95], ["O", 0.2737, 0.1347, 0.6776], ["Ho", 0.6438, 0.3615, 0.5859], ["N", 0.2108, 0.1776, 0.1521], ["O", 0.0275, 0.0104, 0.0934], ["Ho", 0.7741, 0.7809, 0.8527], ["Ho", 0.6484, 0.8118, 0.5626], ["Ho", 0.152, 0.1303, 0.9638], ["Ho", 0.2947, 0.6095, 0.976], ["O", 0.0859, 0.597, 0.9566], ["O", 0.5139, 0.4756, 0.4922], ["O", 0.7495, 0.8962, 0.6953], ["O", 0.7978, 0.0927, 0.0616], ["O", 0.7721, 0.4815, 0.4606], ["O", 0.4631, 0.501, 0.0036], ["O", 0.6983, 0.0148, 0.2699], ["O", 0.189, 0.7451, 0.0845], ["N", 0.0761, 0.9214, 0.5102], ["O", 0.219, 0.4585, 0.0915], ["O", 0.8981, 0.6763, 0.7666], ["O", 0.4199, 0.9534, 0.3922], ["Ho", 0.3714, 0.3314, 0.0512], ["Ho", 0.058, 0.626, 0.176], ["O", 0.9147, 0.7366, 0.24], ["O", 0.29, 0.613, 0.7854], ["Ho", 0.145, 0.9812, 0.684], ["O", 0.3116, 0.3793, 0.5997], ["O", 0.8842, 0.8745, 0.9675], ["Zr", 0.6928, 0.1356, 0.3949], ["Zr", 0.6569, 0.0483, 0.719], ["O", 0.5674, 0.2607, 0.4055], ["O", 0.975, 0.2402, 0.9243], ["O", 0.038, 0.0225, 0.8486], ["O", 0.1247, 0.7088, 0.3437], ["O", 0.627, 0.5575, 0.2242], ["O", 0.4718, 0.2278, 0.9219], ["O", 0.336, 0.1786, 0.4397], ["O", 0.4352, 0.7445, 0.2089], ["O", 0.0337, 0.4465, 0.7876], ["O", 0.803, 0.1528, 0.768], ["Ho", 0.5673, 0.6676, 0.0693], ["Ho", 0.0874, 0.6419, 0.7594], ["O", 0.0257, 0.4883, 0.3172], ["O", 0.2273, 0.3806, 0.3902], ["O", 0.623, 0.0049, 0.5173], ["N", 0.8102, 0.1896, 0.5084], ["Ho", 0.8711, 0.5729, 0.6109], ["O", 0.2463, 0.968, 0.9518], ["Ho", 0.7561, 0.6454, 0.3303], ["Ho", 0.3343, 0.8719, 0.0918], ["Ho", 0.1449, 0.5434, 0.4545], ["Ho", 0.6081, 0.3671, 0.2149], ["N", 0.6829, 0.3282, 0.0322], ["O", 0.4251, 0.4355, 0.2754], ["O", 0.0327, 0.1449, 0.6281], ["O", 0.4203, 0.758, 0.9602], ["Ho", 0.3664, 0.0997, 0.263], ["O", 0.9357, 0.9654, 0.3314], ["O", 0.5123, 0.7139, 0.6681], ["Ho", 0.4664, 0.6091, 0.3447], ["Ho", 0.427, 0.0458, 0.5634], ["O", 0.2332, 0.9459, 0.2634]]}, "notes_on_the_results": {"known_limit": "Against 12 measured cases on GaN and SiC, ten of this method's conduction edges were within about 0.8 eV, as often high as low. MgO's was about 3 eV too low, and that of an oxide of Al and Ti 1.5 eV too high. So a change in the barrier for electrons between insulators was no better than predicting none. Where our DFT code holds a lanthanide's 4f shell in the core, it uses pslibrary's PAW files with an added f projector. That projector was set by agreement with VASP, so a repeat in VASP isn't wholly independent. "}, "run_times": ["r²SCAN and HSE06 on the channel's crystal in our DFT code (4 atoms): 11 s on 16 vCPUs (Intel Xeon).", "melt, quench and vibrations of the glass with PET-MAD, 6 runs (101 atoms): 1,975 to 2,127 s each on 4 vCPUs (AMD EPYC).", "r²SCAN relaxation of the glass in our DFT code, 6 runs (101 atoms): 141 to 811 s each on 16 vCPUs (AMD EPYC, Intel Xeon).", "levels of the glass in our DFT code, once with HSE06 and twice with dielectric-dependent PBE0, 6 runs (101 atoms): 231 to 613 s each on 16 vCPUs (AMD EPYC, Intel Xeon).", "melt and quench of the insulator on the channel with PET-MAD, 10 runs (280 atoms): 1,167 to 1,548 s each on 16 vCPUs (AMD EPYC, Intel Xeon).", "r²SCAN relaxation of the stack in our DFT code, 10 runs (370 atoms): 350 to 778 s each on 16 vCPUs (AMD EPYC, Intel Xeon)."]}